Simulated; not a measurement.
{"formula": "BiCu2Te3", "space_group": "Cc", "property": "plasma frequency and Fermi velocity", "method": {"name": "r²SCAN+rVV10", "program": "The DFT code and BoltzTraP2 26.3.1", "known_error": "In our tests on 28 metals, its plasma frequencies missed the measured ones by 13% in the median and were mostly too high, most of all in the magnets Fe and FeSn, at 1.7 and 2.6 times the measured."}, "notes": ["BoltzTraP2 interpolated the bands from 1327 irreducible k-points. The sums over the Fermi surface are at 300 K, without spin–orbit coupling. The plasma frequency is Drude's, unscreened. All electrons are taken to have one mean free path λ, which isn't calculated. Correlations that make electrons heavier are left out."], "values": {"plasma_frequency_eV": 2.58, "rms_fermi_velocity_1e5_m_per_s": 3.46, "resistivity_times_mean_free_path_1e-16_ohm_m2": 28.3, "lowest_plasma_frequency_eV": 2.42, "highest_plasma_frequency_eV": 2.69, "resistivity_times_mean_free_path_along_best_axis_1e-16_ohm_m2": 26.3, "resistivity_times_mean_free_path_along_worst_axis_1e-16_ohm_m2": 32.1}, "structure": {"cell": {"a": 7.119, "b": 14.511, "c": 7.039, "beta": 107.37}, "sites": [["Bi", "4a", 0, 0.0933, 0], ["Cu", "4a", 0.0218, 0.2664, 0.4647], ["Cu", "4a", 0.5154, 0.0755, 0.4634], ["Te", "4a", 0.3838, 0.3826, 0.0678], ["Te", "4a", 0.3836, 0.2184, 0.5907], ["Te", "4a", 0.4315, 0.0792, 0.0872]], "relaxed_in": "r²SCAN+rVV10", "starting_structure": "a calculated one from the Alexandria database"}, "ground_state": {"method": "r²SCAN+rVV10", "program": "dft", "energy_above_hull_meV_per_atom": 102, "magnetic_order": "none"}, "notes_on_the_results": {"notes": ["The plasma frequency is 2.69 eV at 10° from [101], 2.61 along b and 2.42 at 10° from [10−1], with a root mean square of 2.58. On their own k-mesh, these sums have 0.61 states per eV and atom at the Fermi level.", "The resistivity times λ is 26.3 × 10⁻¹⁶ Ω m² at 13° from the normal to the ab plane, 27.3 along b and 32.1 at 13° from a, with a harmonic mean of 28.3."]}, "run_times": {"this_property": ["r²SCAN+rVV10 single point with band energies, 8 runs (12 atoms, 135 k-points): from 27 s (bands at 77 k-points) to 1.7 min (bands at 320 k-points) on 16 vCPUs, summing to 7.1 min.", "BoltzTraP2, band interpolation and Boltzmann transport, 4 runs (12 atoms, 4 bands): from 2 s (77 irreducible k-points) to 11 s (1,327 irreducible k-points) on 4 vCPUs (Intel Xeon), summing to 19 s.", "Together these used 1.9 vCPU-hours."]}}